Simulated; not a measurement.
{"formula": "TiPd2Zn", "space_group": "Pmmn", "property": "optical response and colour of a metal", "method": {"name": "r²SCAN", "program": "dft", "known_error": "In our tests on 21 metals, its reflectance near 633 nm missed the measured one by 4 percentage points in the median, but by 19 to 28 in copper, TiN and AuAl₂, and in an earlier test by 38 in VN."}, "notes": ["The spectrum is that of independent particles, without local fields or spin–orbit coupling. The free electrons' damping isn't calculated, but taken as 0.1 eV. The transitions between bands are smeared by 0.1 eV, and their lifetimes, which would smooth peaks and dips, are left out.", "A reflectance is a flat surface's at normal incidence, and the colour is that of its mirror reflection in daylight. They and ε are means over polarisations. The film is free-standing and has that mean ε, and the sunlight is AM1.5G. The sphere is far smaller than the wavelength, and a value for a range is a mean over photon energy. The dip is the lowest clear local minimum from 390 to 750 nm, and its place is only rough.", "The lowest plasmon is taken as the first energy at which ε₁ rises through zero with an ε₂ under 2, or under 5 if that zero is sharp. The strongest peak of energy loss can lie far higher. Over 8 eV ε₁ often grazes zero, so the plasmon can be many eV wide, and another zero could have counted. Its energy hasn't been tested against measurement."], "caution": "The crystal's structure or ground state is in some doubt; see the notes after the results.", "values": {"unscreened_plasma_energy_of_free_electrons_eV": 3.7, "least_unscreened_plasma_energy_over_polarisations_eV": 3.28, "polarisation_of_plasmon_and_onset": "along a", "lowest_plasmon_eV": 11.88, "interband_onset_eV": null, "reflectance_percent": {"450 nm": 47, "550 nm": 53, "633 nm": 56, "650 nm": 57}, "permittivity_at_633_nm": {"ε1": -0.11, "ε2": 23}, "dip_in_reflectance": {"wavelength_nm": 440, "reflectance_percent": 47}, "interband_ε2": {"0.5 eV": 52, "0.75 eV": 38, "1 eV": 29, "1.25 eV": 31, "1.5 eV": 28, "2 eV": 22, "3 eV": 16, "5 eV": 8.0}, "plasmonic_quality_−ε1/ε2_at_633_nm": 0.0, "colour_CIELAB": {"L*": 78, "a*": 1, "b*": 6, "C*": 6}, "sunlight_absorbed_by_an_opaque_piece_percent": 43, "daylight_through_a_10_nm_film_percent": 23, "width_of_hyperbolic_range_eV": 0.0, "absorption_of_a_small_sphere_in_water_um2_per_um3": {"400 to 700 nm": 14, "700 to 1350 nm": 4.6}, "mean_interband_ε2_from_800_to_2500_nm": 34}, "structure": {"origin_choice": 2, "cell": {"a": 4.535, "b": 5.577, "c": 4.612}, "sites": [["Ti", "2a", 0.25, 0.25, 0.1752], ["Pd", "4e", 0.25, 0.5005, 0.6892], ["Zn", "2b", 0.25, 0.75, 0.1943]], "relaxed_in": "r²SCAN", "starting_structure": "a calculated one from the Alexandria database"}, "ground_state": {"method": "r²SCAN", "program": "dft", "energy_above_hull_meV_per_atom": 9, "magnetic_order": "none"}, "notes_on_the_results": {"notes": ["The free electrons' plasma energy is 3.70 eV (4.0 along a, 3.3 along b and 3.8 along c). The plasmon is given for light polarised along a, where the crystal conducts best. That polarisation's ε₁ first rises through zero at 0.69 eV, but with an ε₂ of 43 that is too damped to count as a plasmon. The lowest zero that is sharp, or has little loss, is the plasmon at 11.88 eV.", "For light polarised along a, the ε₂ of the transitions between bands is already over 1 at 0.3 eV, the lowest energy that is looked at, so no onset is given. A clear window, in which it stays under 1 just above the plasmon, is looked for only where the plasmon lies under 5 eV.", "At 633 nm, by axis, ε is 2.1 + 23i along a, −2.0 + 22i along b and −0.40 + 26i along c. Depending on the polarisation, it reflects 54% along a, 57% along b and 58% along c, a contrast of 3 points by the unrounded values.", "The absorption of a small sphere of it in water has no strong, clear peak between 0.5 and 5 eV, but rises to 65 μm² per μm³ by 5 eV. The sphere's plasmon needs ε₁ near −3.5 and a small ε₂.", "From 1.34 eV to 2.43 eV, ε₁ is negative for one polarisation and positive for another, and that is the widest of several such stretches. But to count as hyperbolic it has to be larger in size than ε₂ in both, and no such range is 0.05 eV wide. Within that stretch it comes nearest at 1.52 eV, where ε is 0.77 + 24i along a, −3.3 + 29i along b and 10 + 33i along c.", "The remaining notes are on the crystal's structure and ground state.", "The crystal lies 9 meV per atom above another structure of this formula, one from Alexandria in space group I4/mmm."]}, "run_times": {"this_property": ["r²SCAN single point with independent-particle optics (8 atoms, 490 k-points, 245-point k-mesh for the optics, 129 bands, k·p interpolation between the k-points): 91 s on 4 vCPUs (AMD EPYC)."]}}